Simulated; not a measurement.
{"material": "amorphous Ca₀.₉Sc₀.₁O₁.₀₅ on Ge", "family": "amorphous insulators on silicon, germanium and other cubic channels", "design": {"channel": "Ge", "host": "Ca", "guest": "Sc", "share": 0.1, "nitrogen": 0}, "what": "band alignment of amorphous Ca₀.₉Sc₀.₁O₁.₀₅ and Ge(001), as the mean of 10 stacks", "method": "A stack is periodic, with two abrupt interfaces on Ge(001), and has no native oxide, interlayer or hydrogen. No fixed charge is added. The insulator has just enough extra anions to take the electrons of the faces' cut bonds. The insulator was melted and quenched between the faces by the learned potential PET-MAD, with every mass set to 25 u, under restraints that keep the channel whole, its back bonds free of anions, the anions apart and the film unpolarised. Then r²SCAN relaxed it for up to about eight steps at one k-point, with the channel's inner planes held, and lined up the two sides by the potentials at their atoms. The insulator's edges are medians over 4 cells of the glass alone, which PET-MAD quenched and r²SCAN relaxed. They are from PBE0 with 1/ε∞ of exact exchange, in one snapshot of PET-MAD's zero-point and 300 K vibrations. The channel's edges are HSE06's at r²SCAN's lattice, with the valence edge raised as spin–orbit coupling raises r²SCAN's. The code is our DFT code, but for the channel's lattice and spin–orbit shift and the glass's ε∞, which are VASP's. VASP is version 6.6.1, in our patched build r9 for the channel, and our patched build r10 for the permittivity. Stacks and cells of the glass are tested by their structures, with limits of our own, and those that fail are left out of the means. A stack fails if no chain of bonds leads through its insulator, if it holds a molecule of N₂, or if it partly crystallised. A cell of the glass fails for either of the last two reasons, and also counts as partly crystallised if neighbouring cations' bond-order vectors q₆ overlap by over 0.5 on average. One with a bond between two anions is also run in r²SCAN on 2×2×2 k-points, and fails unless it has a gap of at least 0.5 eV there. Any that fail several tests are counted under only one. The method's own check against measurements was made without these tests. PET-MAD gives forces in two ways, as the gradient of its energy and by a quicker direct prediction, which needn't agree with it. The glass alone was quenched with the gradient. The stacks, and the glasses in the method's own check against measurements, were quenched with the direct forces. On average, the middles of the stacks' films are 86% as dense as the glass. In 2 of the 10 stacks that count, the potential bends inside the channel as if that had lost electrons to the film. The optical permittivity is from r²SCAN in VASP.", "check_against_measurements": {"summary": "This method failed its check, against internal photoemission from one group on 12 channels and photoemission from seven groups on silicon. Between channels, a change in the insulator's conduction edge over the channel's valence edge was 0.68 eV off (root mean square), where 0.5 was allowed and predicting no change gives 0.70. A change of insulator was 0.69 eV off for electrons, against 0.64, and 0.87 for holes, against 0.92. Without silica, both were about twice as far off as predicting no change. Against internal photoemission, the conduction edges of insulators other than silica lay 0.5 eV too low on silicon, on average, and 0.5 eV too high on germanium. Barriers for holes were 0.7 eV too high on average, and Al₂O₃'s and HfO₂'s on silicon 0.9 to 2.3 eV too high. Nine of the alloy channels weren't compared, SiGe among them. The channel's gap, which the barrier for electrons subtracts, is unchecked, as are the density, the permittivity and the bonds.", "properties": {}}, "caveats": ["The potential feels no long-range field, and it sets where the ions near the interface end up, and so the interface's dipole. Melting eight pairs again in r²SCAN moved their mean barriers by up to 0.7 eV, and the standard errors leave that out.", "A stack has a gap if r²SCAN gives it over 0.3 eV at its one k-point. The others are averaged in, and the mean is unsound if they are the majority.", "By our own rule, a cell is partly crystallised if its cations' strongest Bragg peak is over half a perfect crystal's. Glassy ones have 0.15 to 0.4 of it, and some lie between.", "The hybrid's gaps of these glasses can miss those of real films by about 2 eV either way. Silica's is 9.9 eV against a measured 8.9 (Afanas'ev and Stesmans, 2000)."], "percent_of_stacks_with_a_gap": 80.0, "channel_gap_ev": 0.618, "values": {"electron_barrier_ev": null, "hole_barrier_ev": null, "insulator_gap_ev": 5.091, "density_g_cm3": 3.019, "optical_permittivity": 3.414}, "standard_errors_of_sampling": {"electron_barrier_ev": null, "hole_barrier_ev": null, "insulator_gap_ev": 0.084, "density_g_cm3": 0.035, "optical_permittivity": 0.023}, "standard_deviation_between_stacks_ev": null, "with_the_glass_edges_from": {"r2scan": {"electron_barrier_ev": null, "hole_barrier_ev": null}, "hse06": {"electron_barrier_ev": null, "hole_barrier_ev": null}, "dielectric_dependent_pbe0_at_rest": {"electron_barrier_ev": null, "hole_barrier_ev": null}}, "tests_of_the_structures": {"stacks": {"calculated": 10, "passed": 10}, "cells_of_the_glass": {"calculated": 6, "passed": 4, "partly_crystallised": 2}}, "definitions": "The barrier for holes is the channel's valence edge less the insulator's, and that for electrons is the insulator's conduction edge less the channel's. By our own rule, the glass's valence edge passes over one filled level for every 20 anions, which in oxides usually puts it 0.2 to 0.7 eV under the highest, and with nitrogen can put it further. Its conduction edge passes over up to as many empty levels that are spread over fewer than ten atoms.", "notes_on_the_results": {"why_null": "Values of electron_barrier_ev, hole_barrier_ev and standard_deviation_between_stacks_ev that aren't known to be sound are left out."}, "run_times": ["r²SCAN and HSE06 on the channel's crystal in our DFT code (8 atoms): 44 s on 16 vCPUs (Intel Xeon).", "melt and quench of the insulator on the channel with PET-MAD, 10 runs (237 atoms): 529 to 1,147 s each on 16 vCPUs (AMD EPYC, Intel Xeon).", "r²SCAN relaxation of the stack in our DFT code, 10 runs (237 atoms): 375 to 648 s each on 16 vCPUs (AMD EPYC, Intel Xeon).", "melt, quench and vibrations of the glass with PET-MAD, on its energy's gradient, 6 runs (115 atoms): 4,518 to 4,684 s each on 4 vCPUs (AMD EPYC).", "r²SCAN relaxation of the glass in our DFT code, 6 runs (115 atoms): 84 to 730 s each on 16 vCPUs (AMD EPYC, Intel Xeon).", "levels of the glass in our DFT code, once with HSE06 and twice with dielectric-dependent PBE0, 6 runs (115 atoms): 312 to 742 s each on 16 vCPUs (AMD EPYC, Intel Xeon)."]}